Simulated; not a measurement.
{"formula": "SiNF", "space_group": "Pmn2_1", "property": "Seebeck coefficient against doping and temperature", "of": {"carriers": "electrons"}, "method": {"name": "Boltzmann equation at a constant relaxation time, on r²SCAN's bands with spin–orbit coupling and without rVV10", "program": "The DFT code and BoltzTraP2 26.3.1", "known_error": "In our only tests with gaps over 1 eV in r²SCAN, on three oxides and TiCoSb, whose gaps reach 2.2 eV, it fell short of all 14 measured coefficients, typically by a third."}, "notes": ["BoltzTraP2 interpolated the bands from 503 k-points that symmetry leaves distinct, and misses further points near the edges by about 1 meV.", "Each mass is that of one parabolic band with as many electrons and the same conductivity or Seebeck coefficient.", "While one sign of carrier conducts, the coefficient depends on how the relaxation time changes with energy, and not on its length. The second set of values has scattering in proportion to the density of states, which in doped crystals missed measurements by more, nearly always falling short, and sometimes had the wrong sign.", "The highest power factor is sought among the dopings of 10¹⁷ to 10²¹ per cm³ that give the coefficient the carriers' own sign, and leave the Fermi level within 0.5 eV of the gap.", "Doping only moves the Fermi level in the static crystal's bands, which is crude at 10²¹ per cm³. Phonon drag and polarons are left out, and whether the crystal can be so doped or so heated isn't calculated.", "The remaining notes are on the crystal's structure and ground state.", "The gap in r²SCAN+rVV10 is typically 20 to 30% too narrow, by our tests."], "caution": "Some of these results are doubtful; see the notes after them.", "values": {"net_doping_per_cm3": [1e+18, 1e+19, 1e+20, 1e+21], "seebeck_coefficient_microvolt_per_K": {"300 K": [-586, -388, -193, -42], "600 K": [-654, -456, -258, -79], "900 K": [-693, -495, -297, -110]}, "seebeck_coefficient_with_scattering_by_density_of_states_microvolt_per_K": {"300 K": [-564, -367, -179, -36], "600 K": [-639, -441, -245, -69], "900 K": [-678, -479, -282, -93]}, "seebeck_coefficient_by_axis_microvolt_per_K": {"a": {"300 K": [-584, -386, -191, -40], "600 K": [-651, -452, -255, -76], "900 K": [-689, -491, -293, -106]}, "b": {"300 K": [-693, -495, -296, -67], "600 K": [-742, -543, -339, -116], "900 K": [-764, -566, -364, -150]}, "c": {"300 K": [-590, -392, -198, -45], "600 K": [-660, -462, -265, -84], "900 K": [-701, -502, -305, -117]}}, "conductivity_over_relaxation_time_1e18_per_ohm_m_s": {"300 K": [0.047, 0.47, 4.7, 46], "600 K": [0.047, 0.47, 4.7, 46], "900 K": [0.046, 0.46, 4.6, 45]}, "conductivity_over_relaxation_time_by_axis_1e18_per_ohm_m_s": {"a": {"300 K": [0.12, 1.2, 12, 110], "600 K": [0.11, 1.1, 11, 110], "900 K": [0.11, 1.1, 11, 100]}, "b": {"300 K": [0.0011, 0.011, 0.14, 4.8], "600 K": [0.0025, 0.025, 0.28, 5.1], "900 K": [0.0036, 0.036, 0.38, 5.5]}, "c": {"300 K": [0.023, 0.23, 2.3, 25], "600 K": [0.024, 0.24, 2.4, 25], "900 K": [0.024, 0.24, 2.4, 25]}}, "fermi_level_above_the_conduction_band_bottom_eV": {"300 K": [-0.12, -0.06, 0.01, 0.2], "600 K": [-0.28, -0.16, -0.03, 0.19], "900 K": [-0.46, -0.28, -0.09, 0.18]}, "conductivity_mass_in_electron_masses": {"300 K": [0.6, 0.6, 0.6, 0.61], "600 K": [0.6, 0.6, 0.6, 0.62], "900 K": [0.61, 0.61, 0.61, 0.63]}, "seebeck_mass_in_electron_masses": {"300 K": [2.0, 2.0, 1.9, 1.4], "600 K": [1.7, 1.7, 1.7, 1.4], "900 K": [1.6, 1.6, 1.5, 1.3]}, "highest_power_factor_over_relaxation_time_1e10_W_per_m_K2_s": {"300 K": 18, "600 K": 39, "900 K": 60}, "doping_at_that_power_factor_per_cm3": {"300 K": 2e+20, "600 K": 3e+20, "900 K": 5e+20}, "seebeck_coefficient_at_that_power_factor_microvolt_per_K": {"300 K": -159, "600 K": -163, "900 K": -162}, "gap_of_these_bands_eV": 5.95}, "structure": {"cell": {"a": 2.892, "b": 4.823, "c": 4.829}, "sites": [["Si", "2a", 0, 0.1114, 0], ["N", "2a", 0, 0.984, 0.3332], ["F", "2a", 0, 0.4399, 0.0243]], "relaxed_in": "r²SCAN+rVV10", "starting_structure": "a calculated one from the Alexandria database"}, "ground_state": {"method": "r²SCAN+rVV10", "program": "dft", "energy_above_hull_meV_per_atom": 13, "magnetic_order": "none"}, "notes_on_the_results": {"notes": ["The bands have a gap of 5.95 eV, against a gap of 5.95 eV without spin–orbit coupling.", "Within 0.3 eV of their bottom, the conduction bands have minima at the zone-boundary point k = (0, 0.5, 0) (one valley) and at Γ (one valley, 0.04 eV higher). Here k is in the reciprocal axes of the conventional cell. Valleys with a barrier of under 15 meV between them count as one.", "The values without an axis are for grains of all orientations side by side. It can conduct under 5% as well along b as it does at best, so the coefficient there is of little use.", "The remaining notes are on the crystal's structure and ground state.", "The crystal lies 13 meV per atom above another structure of this formula, one from our own calculations in space group Pca2_1."]}, "run_times": {"this_property": ["r²SCAN single point, 2 runs (6 atoms): 4 s (128 k-points) and 9 s (576 k-points) on 4 vCPUs (Intel Xeon).", "r²SCAN single point with band energies, 2 runs (6 atoms, 128 k-points): 5 s (bands at 4 k-points) and 11 s (bands at 141 k-points) on 4 vCPUs (Intel Xeon).", "r²SCAN+SOC single point with band energies, 3 runs (6 atoms, 128 k-points): from 9 s (bands at 116 k-points) to 12 s (bands at 170 k-points) on 16 vCPUs (Intel Xeon), summing to 32 s.", "BoltzTraP2, band interpolation and Boltzmann transport (6 atoms, 8 bands, 503 irreducible k-points): 11 s on 4 vCPUs (AMD EPYC).", "BoltzTraP2, band interpolation and search for valleys (6 atoms, 8 bands, 503 irreducible k-points): 9 s on 4 vCPUs (AMD EPYC).", "Together these used 12 vCPU-minutes."]}}